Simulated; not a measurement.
{"formula": "ScGa3N4", "space_group": "Cm", "property": "surface energy and band edges", "of": {"face": "(1 0 0)", "terminations": ["ScGa, with N at 0.61 Å beneath it as cut", "2 N, with 2 Ga at 0.61 Å beneath it as cut"]}, "method": {"name": "r²SCAN on a slab", "program": "dft"}, "notes": ["The cut breaks 5.4 Ga–N (2.00 Å) and 5.4 Sc–N (2.08 Å) bonds per nm², for the two new faces together.", "The slab's two sides differ, so its energy and stress are their means, and any pair of numbers is in the order of the terminations.", "The slab is bare and stoichiometric. A learned potential (PET-OMat) chose its cut.", "The remaining notes are on the crystal's structure and ground state.", "The gap in r²SCAN is typically 20 to 30% too narrow, by our tests."], "caution": "Some of these results are doubtful; see the notes after them.", "values": {"mean_surface_energy_J_per_m2": null, "ionisation_energy_eV": null, "electron_affinity_eV": null}, "structure": {"cell": {"a": 11.922, "b": 3.263, "c": 5.664, "beta": 118.33}, "sites": [["Sc", "2a", 0, 0, 0], ["Ga", "2a", 0.2433, 0, 0.9038], ["Ga", "2a", 0.4974, 0, 0.4916], ["Ga", "2a", 0.7493, 0, 0.4161], ["N", "2a", 0.057, 0, 0.7067], ["N", "2a", 0.3067, 0, 0.3015], ["N", "2a", 0.5645, 0, 0.242], ["N", "2a", 0.8014, 0, 0.8011]], "relaxed_in": "r²SCAN", "starting_structure": "an ordered model of a disordered alloy, made by putting other elements into a structure from the Materials Project or the Crystallography Open Database and relaxing it with the learned potential PET-OMat", "slab": {"atoms": 32, "thickness_A": 21.0, "surface_cell": {"a": 3.26, "b": 5.66, "gamma": 90.0}}}, "ground_state": {"method": "r²SCAN", "program": "dft", "energy_above_hull_meV_per_atom": 135, "magnetic_order": "none"}, "notes_on_the_results": {"notes": ["As cut, the slab has an electric field inside, from a polar cut or from charge that passes between its sides, and it wasn't relaxed. Another termination of this face needn't have one. Such a field tilts a slab's levels, and makes its energy depend on its thickness. So its figures are unreliable, and none is given as a value."], "on_the_method": {"known_error": "None applies, since it gives no value."}}, "run_times": {"this_property": ["The learned potential PET-OMat, first guess at the structure, which DFT may not use (8 atoms): 10 s on 4 vCPUs (AMD EPYC).", "The learned potential PET-OMat, screening and relaxations of candidate slabs, 4 runs (at most 128 atoms): from 34 s (1 face) to 4.7 min (14 faces) on 16 vCPUs, summing to 7.3 min.", "r²SCAN relaxation in a fixed cell, 7 runs (cell with vacuum): from 14 s (24 atoms, 15 k-points, 4 steps) to 93 s (40 atoms, 72 k-points, 5 steps) on 16 vCPUs (AMD EPYC), summing to 4.2 min.", "r²SCAN single point, 16 runs: from 14 s (32 atoms, 16 k-points, cell with vacuum) to 2.5 min (40 atoms, 153 k-points, cell with vacuum) on 16 vCPUs (AMD EPYC), summing to 14 min.", "r²SCAN single point, 6 runs: from 10 s (8 atoms, 140 k-points) to 46 s (24 atoms, 28 k-points, cell with vacuum) on 4 vCPUs (AMD EPYC), summing to 1.7 min.", "r²SCAN single point with band energies, 2 runs (cell with vacuum): 51 s (48 atoms, 16 k-points, bands at 20 k-points) and 1.8 min (88 atoms, 8 k-points, bands at 22 k-points) on 16 vCPUs (AMD EPYC).", "r²SCAN single point with band energies, 2 runs (8 atoms, bands at 1 k-point): 7 s (108 k-points) and 7 s (80 k-points) on 4 vCPUs (AMD EPYC).", "HSE06 single point with band energies (8 atoms, 108 k-points, bands at 1 k-point): 16 s on 16 vCPUs (Intel Xeon).", "HSE06 single point, 3 runs (cell with vacuum): from 4.4 min (32 atoms, 4 k-points) to 14 min (56 atoms, 6 k-points) on 16 vCPUs (AMD EPYC), summing to 25 min.", "Together these used 15 vCPU-hours.", "These runs were for 5 cuts of its faces together."]}}